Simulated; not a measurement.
{"formula": "Zr2Zn3Ga3", "space_group": "Pmmm", "property": "Bader charges", "method": {"name": "r²SCAN, with Bader's analysis of the density", "program": "our DFT code", "known_error": "In our tests on over 100 crystals, our DFT code's and VASP's mean charges of an element differed by 0.01 e in the median, and by about 0.3 e at most, in perchlorates, where our DFT code's match a calculation with all the electrons."}, "notes": ["A Bader charge is not an oxidation state: in a salt it's usually smaller, and in an alloy it also counts how the atoms share the space.", "Our own script averages the atoms' charges, and gives any maximum of the density on a bond between two like atoms of a non-metal or metalloid to those atoms.", "Electrons between the atoms, as in an electride, count as an atom's unless the density has a maximum there."], "values": {"mean_charges_e": {"Zr": 1.29, "Zn": -0.33, "Ga": -0.53}, "mean_basin_volumes_Å3": {"Zr": 14.7, "Zn": 15.9, "Ga": 18.0}}, "structure": {"cell": {"a": 3.995, "b": 4.035, "c": 8.153}, "sites": [["Zr", "2q", 0, 0, 0.2542], ["Zn", "1b", 0.5, 0, 0], ["Zn", "1e", 0, 0.5, 0], ["Zn", "1g", 0, 0.5, 0.5], ["Ga", "1d", 0.5, 0, 0.5], ["Ga", "2t", 0.5, 0.5, 0.2407]], "relaxed_in": "r²SCAN", "starting_structure": "a calculated one from the Materials Project"}, "ground_state": {"method": "r²SCAN", "program": "our DFT code", "energy_above_hull_meV_per_atom": 0, "magnetic_order": "none"}, "run_times": {"this_property": ["Our DFT code, r²SCAN single point with Bader charges (8 atoms, 648 k-points): 19 s on 4 vCPUs (AMD EPYC)."]}}